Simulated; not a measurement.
{"formula": "InSiTe3", "space_group": "P-31m", "property": "self-trapping of a carrier as a small polaron", "of": {"carrier": "hole"}, "method": {"name": "r²SCAN+rVV10 supercell at one k-point, searched from several distortions in PBEsol, with the carrier's self-interaction avoided by taking its energy from an orbital of the distorted, neutral cell and its forces from a run with a twentieth of it", "program": "VASP 6.6.1, with our DFT code for the permittivities", "known_error": "In 34 cases in oxides and halides, of which only three were free holes, it agreed with measurement on whether a carrier traps itself."}, "notes": ["A starting distortion around a single atom was calculated for Te, and for no other element.", "The values leave out spin–orbit coupling.", "The remaining notes are on the crystal's structure and ground state.", "Without spin–orbit coupling, a narrow gap in r²SCAN+rVV10 of a compound of Sb, Te, Hg or Tl can be too wide as well as too narrow.", "With spin–orbit coupling a gap in r²SCAN+rVV10 is usually too narrow, so it needn't be nearer the real one than the gap without."], "values": {"trapping_energy_eV": 0.0}, "structure": {"cell": {"a": 7.076, "c": 7.212}, "sites": [["In", "2c", "1/3", "2/3", 0], ["Si", "2e", 0, 0, 0.1602], ["Te", "6k", 0.3389, 0, 0.2627]], "relaxed_in": "r²SCAN+rVV10", "starting_structure": "a calculated one from the Materials Project"}, "ground_state": {"method": "r²SCAN+rVV10", "program": "our DFT code", "energy_above_hull_meV_per_atom": 0, "magnetic_order": "none"}, "notes_on_the_results": {"notes": ["The supercell has 50 atoms, and its images lie 10.1 Å apart. In that cell, at one mean-value k-point, away from Γ, VASP relaxed four starting distortions with PBEsol, in which none bound the hole, and then the likeliest of them with r²SCAN+rVV10. In r²SCAN+rVV10, at that k-point, the undistorted cell's highest filled orbital is 94% on Te and 6% on In, counting only what lies within spheres about the atoms.", "No self-trapped hole was found. From the likeliest starting structure it spread too far to count as localised in both functionals, even when the forces that it exerts on the atoms were artificially increased. So the trapping energy is given as 0. A large polaron, wider than the cell, isn't ruled out."]}, "run_times": {"this_property": ["Our DFT code, r²SCAN single point, 2 runs (10 atoms): 5 s (4×4×4 k-mesh) and 7 s (150 k-points) on 4 vCPUs (AMD EPYC).", "Our DFT code, r²SCAN single point with band energies (10 atoms, 81 k-points, bands at 66 k-points): 5 s on 16 vCPUs (AMD EPYC).", "Our DFT code, r²SCAN single point with band energies, 3 runs (10 atoms, 81 k-points): from 7 s (bands at 21 k-points) to 8 s (bands at 33 k-points) on 4 vCPUs (AMD EPYC), summing to 23 s.", "Our DFT code, r²SCAN DFPT Γ-point phonons, permittivity and Born charges with their ground state (10 atoms, 81 k-points, 192-point k-mesh for the density and further k-points of its own for the field's response): 76 s on 16 vCPUs (AMD EPYC)."]}}